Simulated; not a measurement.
{"formula": "Pd5B", "space_group": "Cm", "property": "orbital make-up of the electronic states", "method": {"name": "r²SCAN, with Löwdin's projections of the states", "program": "our DFT code", "known_error": "In our tests on 61 crystals, our DFT code and VASP agreed within 0.05 eV on a centre and 1 point on a share nine times in ten, but another choice of orbitals often changes a share by 10 to 60% of itself, and typically moves a centre by 0.1 eV, or by 0.3 for an early metal's d and 0.7 for a metal's p."}, "notes": ["Our DFT code projects the states on free atoms' orbitals, made orthogonal by Löwdin's method, and our own script averages over energy, so counts and shares are approximate.", "A shell's centre is the mean energy of the middle 80% of its filled states, over all its element's atoms, and its marks are the means around their 10% and 90% points. Its count includes its share of the bonds, so a formally empty shell has one too.", "Energies are from the Fermi level, and states are counted down to −12 eV, or −17 for B 2p. A shell may have gaps between its marks, so its centre is a mean and needn't be a level. Weight in a distant band can pull a mark far out, and the centre too.", "Densities of states are of both spins, and are converged to about 5%, except beside narrow peaks and in dips. Those at the Fermi level are averaged over about 0.1 eV, so beside a steep edge they take in its tail.", "The rest of the states lies in shells that aren't named, such as most elements' outer s, or in no orbital, as between the atoms. Most metals' empty p shells aren't projected on, so their neighbours' counts and shares take in part of that weight."], "caution": "The crystal's structure or ground state is in some doubt; see the notes after the results.", "values": {"filled_shells": {"Pd 4d": {"electrons_per_atom": 9.2, "centre_eV": -2.78, "lower_mark_eV": -5.1, "upper_mark_eV": -0.7}, "B 2p": {"electrons_per_atom": 2.2, "centre_eV": -4.96, "lower_mark_eV": -6.6, "upper_mark_eV": -1.6}}, "states_at_the_fermi_level_per_eV_per_atom": 0.56, "mean_states_per_eV_per_atom_in_ranges_from_the_fermi_level": {"−1.5 to 0 eV": 1.36, "−0.3 to 0 eV": 0.78, "0 to 0.3 eV": 0.42, "0 to 1.5 eV": 0.33}, "shares_at_the_fermi_level_percent": {"Pd 4d": 81, "B 2p": 5, "the rest": 14}, "states_at_the_fermi_level_per_eV_per_atom_of_its_element": {"Pd 4d": 0.55, "B 2p": 0.17}}, "structure": {"cell": {"a": 9.134, "b": 2.781, "c": 6.685, "beta": 104.46}, "sites": [["Pd", "2a", 0, 0, 0], ["Pd", "2a", 0.0834, 0, 0.4338], ["Pd", "2a", 0.3056, 0, 0.2043], ["Pd", "2a", 0.3909, 0, 0.6295], ["Pd", "2a", 0.6965, 0, 0.811], ["B", "2a", 0.6305, 0, 0.2151]], "relaxed_in": "r²SCAN", "starting_structure": "a calculated one from the Alexandria database"}, "ground_state": {"method": "r²SCAN", "program": "our DFT code", "energy_above_hull_meV_per_atom": 78, "magnetic_order": "none"}, "notes_on_the_results": {"notes": ["Within 1.5 eV of the Fermi level the density of states, per eV and atom and averaged over about 0.1 eV, is highest (1.70) at −1.10 eV. Within 1.5 eV of the Fermi level it is lowest (0.26) at +0.70 eV.", "The remaining notes are on the crystal's structure and ground state.", "The crystal lies 78 meV per atom above another structure of this formula, one from the Materials Project in space group P2_1/c."]}, "run_times": {"this_property": ["Our DFT code, r²SCAN single point with density of states (6 atoms, 1,014 k-points, 6,250-point k-mesh for the density of states): 60 s on 16 vCPUs (AMD EPYC)."]}}